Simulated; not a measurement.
{"formula": "Ba2AgCuS2F2", "space_group": "P-4m2", "property": "Seebeck coefficient against doping and temperature", "of": {"carriers": "electrons"}, "method": {"name": "Boltzmann equation at a constant relaxation time, on HSE06's bands with spin–orbit coupling, as our own script fitted them to its levels and r²SCAN's", "program": "The DFT code and BoltzTraP2 26.3.1", "known_error": "In our only tests with gaps over 1 eV in r²SCAN, on three oxides and TiCoSb, whose gaps reach 2.2 eV, it fell short of all 14 measured coefficients, typically by a third. Our checks add no k-points between the lines that a note describes, so a value can occasionally be off by several times what they show, above all where many bands cross near an edge, as in a supercell."}, "notes": ["Each mass is that of one parabolic band with as many electrons and the same conductivity or Seebeck coefficient.", "The values without an axis are for grains of all orientations side by side.", "While one sign of carrier conducts, the coefficient depends on how the relaxation time changes with energy, and not on its length. The second set of values has scattering in proportion to the density of states, which in doped crystals missed measurements by more, nearly always falling short, and sometimes had the wrong sign.", "The highest power factor is sought among the dopings of 10¹⁷ to 10²¹ per cm³ that give the coefficient the carriers' own sign, and leave the Fermi level within 0.5 eV of the gap.", "Doping only moves the Fermi level in the static crystal's bands, which is crude at 10²¹ per cm³. Phonon drag and polarons are left out, and whether the crystal can be so doped or so heated isn't calculated.", "The remaining notes are on the crystal's structure and ground state.", "r²SCAN puts Cu's and Ag's filled d levels too high, so such a compound's gap is typically 0.6 to 1.1 eV too narrow, and can close."], "caution": "Some of these results are doubtful; see the notes after them.", "values": {"net_doping_per_cm3": [1e+18, 1e+19, 1e+20, 1e+21], "seebeck_coefficient_microvolt_per_K": {"300 K": [-371, -184, -55, null], "600 K": [-463, -268, -104, null], "900 K": [-518, -322, -144, null]}, "seebeck_coefficient_with_scattering_by_density_of_states_microvolt_per_K": {"300 K": [-323, -140, -27, null], "600 K": [-409, -216, -57, null], "900 K": [-458, -263, -86, null]}, "seebeck_coefficient_by_axis_microvolt_per_K": {"a": {"300 K": [-371, -184, -56, null], "600 K": [-463, -269, -106, null], "900 K": [-521, -325, -149, null]}, "c": {"300 K": [-370, -184, -54, null], "600 K": [-460, -266, -98, null], "900 K": [-509, -313, -129, null]}}, "conductivity_over_relaxation_time_1e18_per_ohm_m_s": {"300 K": [0.071, 0.69, 6.0, null], "600 K": [0.065, 0.65, 5.7, null], "900 K": [0.06, 0.59, 5.3, null]}, "conductivity_over_relaxation_time_by_axis_1e18_per_ohm_m_s": {"a": {"300 K": [0.078, 0.76, 6.7, null], "600 K": [0.072, 0.71, 6.4, null], "900 K": [0.066, 0.65, 5.9, null]}, "c": {"300 K": [0.057, 0.56, 4.8, null], "600 K": [0.052, 0.51, 4.5, null], "900 K": [0.046, 0.46, 4.0, null]}}, "fermi_level_above_the_conduction_band_bottom_eV": {"300 K": [-0.05, 0.03, 0.18, null], "600 K": [-0.15, -0.02, 0.17, null], "900 K": [-0.28, -0.09, 0.14, null]}, "conductivity_mass_in_electron_masses": {"300 K": [0.4, 0.41, 0.47, null], "600 K": [0.43, 0.44, 0.49, null], "900 K": [0.47, 0.48, 0.53, null]}, "seebeck_mass_in_electron_masses": {"300 K": [0.38, 0.39, 0.4, null], "600 K": [0.39, 0.4, 0.41, null], "900 K": [0.4, 0.4, 0.41, null]}, "highest_power_factor_over_relaxation_time_1e10_W_per_m_K2_s": {"300 K": 2.5, "600 K": 6.6, "900 K": 11}, "doping_at_that_power_factor_per_cm3": {"300 K": 2e+19, "600 K": 5e+19, "900 K": 9e+19}, "seebeck_coefficient_at_that_power_factor_microvolt_per_K": {"300 K": -136, "600 K": -144, "900 K": -152}, "gap_of_these_bands_eV": 2.71}, "structure": {"cell": {"a": 4.184, "c": 9.2}, "sites": [["Ag", "1a", 0, 0, 0], ["Ba", "2g", 0, 0.5, 0.3279], ["Cu", "1b", 0.5, 0.5, 0], ["S", "2g", 0, 0.5, 0.8383], ["F", "1c", 0.5, 0.5, 0.5], ["F", "1d", 0, 0, 0.5]], "relaxed_in": "r²SCAN", "starting_structure": "a calculated one from the Open Quantum Materials Database"}, "ground_state": {"method": "r²SCAN", "program": "dft", "energy_above_hull_meV_per_atom": 32, "magnetic_order": "none"}, "notes_on_the_results": {"notes": ["The bands are r²SCAN's, corrected by a fit to HSE06's own levels at 46 k-points. Near the edges the fit misses a point that is left out of it by about 2 meV, on average.", "The bands have a gap of 2.71 eV, against a gap of 1.90 eV in r²SCAN with spin–orbit coupling.", "Within 0.3 eV of their bottom, the conduction bands have minima at Γ (one valley).", "The sums count the calculated bands' states within 1.2 eV of the band edges, with BoltzTraP2's limit on the Fermi function's argument (fd._FD_XMAX) set to 60. For the second set, our script finds the mean squared velocity at each energy in bins of 0.005 meV, on up to eight randomly shifted k-meshes.", "BoltzTraP2 interpolated the bands from 434 k-points that symmetry leaves distinct, and misses further points near the edges by about 1 meV. The crystal's lattice planes lie up to 9.2 Å apart, so each k-point near a band edge was put on a line of 16 across the zone, at right angles to those planes. As a check, the sums were repeated with lines of half as many, and with a Fourier series that is smoother from one line to the next, each time with other random shifts. That changes the given tables of Seebeck coefficients and conductivities by 1% or less, with a coefficient's size taken as at least 86 μV/K and at most 500.", "A null Seebeck coefficient at one doping is where the Fermi level would lie over 0.5 eV beyond the gap, which wasn't calculated."]}, "run_times": {"this_property": ["r²SCAN+SOC single point with band energies, 3 runs (8 atoms, 64 k-points): from 7 s (bands at 40 k-points) to 23 s (bands at 54 k-points) on 16 vCPUs, summing to 43 s.", "r²SCAN+SOC single point with band energies, 3 runs (8 atoms, 64 k-points): from 34 s (bands at 10 k-points) to 40 s (bands at 20 k-points) on 4 vCPUs (Intel Xeon), summing to 1.8 min.", "Gaussian-process model of a hybrid's correction to the bands, 3 runs: 1 s each on 4 vCPUs (AMD EPYC), summing to 3 s.", "HSE06+SOC single point with band energies, 2 runs (8 atoms, 32 k-points, light settings): 41 s (bands at 20 k-points) and 88 s (bands at 16 k-points) on 16 vCPUs.", "r²SCAN+SOC single point with band energies, 2 runs (8 atoms, 64 k-points, bands at 142 k-points): 1.7 to 2.4 min each on 16 vCPUs (Intel Xeon).", "BoltzTraP2, band interpolation and Boltzmann transport, 3 runs (8 atoms, 14 bands): from 44 s (237 irreducible k-points) to 51 s (434 irreducible k-points) on 4 vCPUs (Intel Xeon), summing to 2.4 min.", "BoltzTraP2, band interpolation and search for valleys (8 atoms, 14 bands, 156 irreducible k-points): 6 s on 4 vCPUs (Intel Xeon).", "Together these used 2.1 vCPU-hours."]}}